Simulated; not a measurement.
{"formula": "Bi2MgHfO6", "space_group": "R3", "property": "lattice thermal conductivity", "of": {"temperature_K": 600}, "method": {"name": "the phonons' Boltzmann equation with three-phonon, four-phonon and isotope scattering, and wave-like tunnelling between branches, on forces from r²SCAN", "program": "The DFT code, phono3py 4.13 and FourPhonon 1.3, with our own scripts for the force constants", "known_error": "In our tests near 300 K, some in PBEsol, crystals that were too anharmonic for this method or had imaginary modes came out at 0.3 to 4 times the measured value."}, "notes": ["The crystal is taken as perfectly ordered, and any mixing of its elements on one kind of site, as in a solid solution, would usually lower the conductivity, and greatly if their masses differ widely.", "An element's sites are numbered in the order in which the structure lists them.", "Wavevectors q are in the reciprocal axes of the conventional cell.", "The vibrations are calculated without spin–orbit coupling, which can shift them with such heavy atoms.", "The remaining notes are on the crystal's structure and ground state.", "With spin–orbit coupling a gap in r²SCAN is usually too narrow, so it needn't be nearer the real one than the gap without."], "caution": "Some of these results are doubtful; see the notes after them.", "structure": {"cell": {"a": 5.723, "c": 14.336}, "sites": [["Bi", "3a", 0, 0, 0], ["Bi", "3a", 0, 0, 0.4974], ["Mg", "3a", 0, 0, 0.7142], ["Hf", "3a", 0, 0, 0.2148], ["O", "9b", 0.0991, 0.3613, 0.7781], ["O", "9b", 0.1048, 0.7502, 0.2783]], "relaxed_in": "r²SCAN", "starting_structure": "a guess, made by putting other elements into a known structure and scaling its cell"}, "values": {"conductivity_W_per_m_K": null}, "ground_state": {"method": "r²SCAN", "program": "dft", "energy_above_hull_meV_per_atom": 39, "magnetic_order": "none"}, "notes_on_the_results": {"notes": ["The conductivity isn't settled, since at 600 K the calculated widths of its phonons are on average 11.2% of their frequencies, and we trust this perturbation theory only up to 8%. The fitted force constants give no imaginary phonon.", "The solution itself came to 1.54 W/(m K), as a mean over directions. That and the figures below may be far off, and count as no values. In our tests, crystals that were too anharmonic mostly came out at 0.4 to 0.9 times their measured conductivities, but CuI at 4 times. The force constants were fitted to the forces in 142 randomly displaced supercells, with Born charges found by perturbation theory with r²SCAN.", "By direction, the solution came to 1.56 W/(m K) in the plane of a and b, and 1.50 along c.", "The heat capacity is 2.89 MJ/(m³ K). In displacements as large as classical thermal motion's, the cubic forces are 21% of the harmonic ones. The strongest bonds set that figure, which says little of a loosely held atom. Over all the modes, most of which carry little heat, the phonons' widths are on average 11.2% of their frequencies. Four-phonon collisions make 24% of the scattering of those that carry the heat.", "Half of the heat is carried by phonons below 37 cm⁻¹, and nine tenths below 141, in a spectrum that reaches 695 and whose widest gap runs from 630 to 671. Half is carried by free paths of over 17 nm, in modes that hold 0.32% of the heat capacity. Half is carried by phonons that are faster than 2.4 km/s, and half by those that live longer than 5.9 ps. These medians follow whichever modes still carry the heat, so more scattering can raise them.", "By frequency, in steps of 50 cm⁻¹ from zero, the shares of the heat are 72, 16, 2, 2, 2 and 2%, with 4% above 300. By branch, counted from the lowest at each wavevector, the first 6 carry 21, 33, 29, 1, 3 and 2%, and the other 24 together 11%.", "These are the 8 modes with the largest shares of the heat on this mesh of 729 wavevectors, each with its number of equivalent wavevectors, its frequency, speed and lifetime, and their joint share: branch 3 at q = (1/9, 0, 0), ×6, 34 cm⁻¹, 4.5 km/s, 7.8 ps, 7.8%; branch 3 at q = (0, 0, 1/3), ×2, 32 cm⁻¹, 4.0 km/s, 24 ps, 7.5%; branch 2 at q = (1/9, 0, 0), ×6, 19 cm⁻¹, 2.4 km/s, 19 ps, 5.6%; branch 2 at q = (1/9, 0, 1/3), ×6, 28 cm⁻¹, 2.5 km/s, 20 ps, 5.6%; branch 2 at q = (0, 1/9, 1/3), ×6, 28 cm⁻¹, 2.5 km/s, 16 ps, 4.5%; branch 3 at q = (1/9, 0, 1/3), ×6, 48 cm⁻¹, 4.1 km/s, 5.9 ps, 4.5%; branch 1 at q = (1/9, 0, 0), ×6, 17 cm⁻¹, 2.4 km/s, 14 ps, 4.1%; branch 1 at q = (0, 1/9, 1/3), ×6, 27 cm⁻¹, 2.4 km/s, 14 ps, 3.5%. The modes nearest Γ also stand for the longer waves that the mesh misses, so their shares, and those of the lowest frequencies, depend on the mesh. The four-phonon rates are sampled at random, so the lifetime and share of a mode that is scattered mostly that way can be far off.", "It would be 19% higher without four-phonon scattering, the same with one isotope of each element, and the same by relaxation times, which treat every collision as resisting the flow. Tunnelling between modes gives 44% of it, or 0.68 W/(m K), which is left out of the shares of the heat above. Our own correction for the longest sound waves, which phono3py's mesh samples poorly, gives 11% of the conductivity. In grains of 100 nm, whose walls scatter every phonon, it is 1.36 W/(m K), or 88% as much. That includes 0.68 W/(m K) of tunnelling, which was calculated again with the walls' scattering added to the modes' widths. Of the heat in those grains, tunnelling aside, half is carried below 43 cm⁻¹ and nine tenths below 193, and the lowest three branches carry 79%. With tunnelling, the conductivity within such a grain is 1.41 W/(m K) along a, 1.41 along b and 1.27 along c. Tunnelling isn't calculated again for the mean values without four-phonon scattering and with one isotope of each element, but is held at 0.68 W/(m K).", "By the fitted force constants, the lowest optical mode at Γ is 74 cm⁻¹, moving the atoms mostly perpendicular to c, with 84% of its kinetic energy on Bi (52% on Bi1 and 32% on Bi2); and the lowest mode of the waves that double the cell, at q = (1/2, 0, 1/2), is 48 cm⁻¹, moving the atoms mostly perpendicular to c, with 62% of its kinetic energy on Bi (31% on Bi1 and 31% on Bi2), 24% on Hf and 13% on O. A mode can be low because its atoms are heavy, so these shares needn't show which atom is held most loosely.", "At 600 K its phonons are strongly damped. Heat then also shifts their frequencies, which is left out, and can change the value by a third or more.", "A separate calculation of its harmonic spectrum, by frozen waves, found no imaginary mode at its own wavevectors.", "The remaining notes are on the crystal's structure and ground state.", "Without spin–orbit coupling, a wide gap in r²SCAN of an oxide of Bi is typically within about 10% of the measured edge of absorption."]}, "run_times": {"this_property": ["Drawing of randomly displaced supercells: 3 s on 4 vCPUs (Intel Xeon).", "r²SCAN single point, 108 runs: from 7 s (30 atoms, 9 k-points) to 29 s (40 atoms, 12 k-points) on 4 vCPUs (AMD EPYC), summing to 31 min.", "r²SCAN single point, 38 runs (50 atoms): from 7 s (9 k-points) to 15 s (12 k-points) on 16 vCPUs (AMD EPYC), summing to 6.9 min.", "r²SCAN DFPT permittivity and Born charges with their ground state (10 atoms, 4×4×4 k-mesh, further k-points of its own for the field's response): 10 s on 16 vCPUs (AMD EPYC).", "phono3py and FourPhonon, phonon Boltzmann transport with three-phonon scattering and randomly sampled four-phonon processes, after a fit of force constants to given forces (10 atoms, 729 three-phonon q-points): 4.8 min on 16 vCPUs (AMD EPYC).", "Together these used 5.2 vCPU-hours."]}}